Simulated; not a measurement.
{"formula": "Ba3Ge6O9N4", "space_group": "P3", "property": "lattice thermal conductivity", "of": {"temperature_K": 600}, "method": {"name": "the phonons' Boltzmann equation with three-phonon, four-phonon and isotope scattering, and wave-like tunnelling between branches, on forces from r²SCAN", "program": "The DFT code, phono3py 4.13 and FourPhonon 1.3, with our own scripts for the force constants", "known_error": "In our test of r²SCAN near 300 K on 7 crystals with such strongly damped phonons, it was typically a factor of 1.4 from the measured value, and mostly too low."}, "notes": ["The crystal is taken as perfectly ordered, and any mixing of its elements on one kind of site, as in a solid solution, would usually lower the conductivity, and greatly if their masses differ widely.", "The conductivity is a mean over directions, for the perfect lattice as it is at 0 K, whether or not that survives to this temperature.", "The force constants were fitted to the forces in 92 randomly displaced supercells, with Born charges found by perturbation theory with r²SCAN.", "The strongest bonds set the cubic forces' share, which says little of a loosely held atom.", "The carriers' medians are weighted by the heat that each mode carries, and that of the free path needn't be the product of the other two. These medians follow whichever modes still carry the heat, so more scattering can raise them.", "Branches are counted from the lowest at each wavevector.", "The phonons' mesh has 343 wavevectors, and a listed mode's share of the heat is that of all its equivalent wavevectors together. The modes nearest Γ also stand for the longer waves that the mesh misses, so their shares, and those of the lowest frequencies, depend on the mesh. The four-phonon rates are sampled at random, so the lifetime and share of a mode that is scattered mostly that way can be far off.", "Tunnelling between branches is in the conductivity, and is left out of the shares of the heat and of the medians.", "An element's sites are numbered in the order in which the structure lists them.", "Wavevectors q are in the reciprocal axes of the conventional cell.", "The remaining notes are on the crystal's structure and ground state.", "The gap in r²SCAN is typically 20 to 30% too narrow, by our tests."], "caution": "Some of these results are doubtful; see the notes after them.", "structure": {"cell": {"a": 7.54, "c": 6.974}, "sites": [["Ba", "1a", 0, 0, 0], ["Ba", "1b", "1/3", "2/3", 0.1364], ["Ba", "1c", "2/3", "1/3", 0.1728], ["Ge", "3d", 0.037, 0.7818, 0.4745], ["Ge", "3d", 0.4456, 0.0672, 0.6996], ["O", "3d", 0.0043, 0.3745, 0.9327], ["O", "3d", 0.1165, 0.42, 0.5178], ["O", "3d", 0.2935, 0.2886, 0.2378], ["N", "1a", 0, 0, 0.5334], ["N", "3d", 0.4197, 0.2936, 0.6432]], "relaxed_in": "r²SCAN", "starting_structure": "a guess, made by putting other elements into another crystal's structure, and relaxing or resizing it with learned potentials"}, "values": {"conductivity_W_per_m_K": 1.1, "conductivity_by_axis_W_per_m_K": {"a": 1.2, "b": 1.2, "c": 0.84}, "isotopically_pure_conductivity_W_per_m_K": 1.1, "conductivity_in_100_nm_grains_W_per_m_K": 0.98, "conductivity_by_axis_within_one_100_nm_grain_W_per_m_K": {"a": 1.1, "b": 1.1, "c": 0.75}, "frequency_below_which_heat_is_carried_in_100_nm_grains_cm-1": {"50%": 44, "90%": 214}, "percent_of_heat_by_the_lowest_three_branches_in_100_nm_grains": 72, "lattice_thermal_diffusivity_mm2_per_s": 0.44, "isochoric_heat_capacity_MJ_per_m3_K": 2.41, "heat_carriers": {"median_free_path_nm": 12, "median_speed_km_per_s": 2.4, "median_lifetime_ps": 3.9, "percent_of_heat_capacity_that_carries_half_the_heat": 0.32}, "frequency_below_which_heat_is_carried_cm-1": {"50%": 38, "90%": 174}, "percent_of_heat_by_frequency_cm-1": {"0 to 50": 67, "50 to 100": 16, "100 to 150": 4, "150 to 200": 4, "200 to 250": 1, "250 to 300": 2, "300 to 350": 2, "over 350": 4}, "percent_of_heat_by_branch": {"1": 26, "2": 27, "3": 23, "4": 1, "5": 1, "6": 1, "7 to 66": 21}, "modes_that_carry_the_most_heat": [{"branch": 3, "at": "q = (1/7, 0, 0)", "equivalent_wavevectors": 6, "frequency_cm-1": 39, "speed_km_per_s": 4.9, "lifetime_ps": 5.3, "percent_of_heat": 8.5}, {"branch": 1, "at": "q = (1/7, 0, 0)", "equivalent_wavevectors": 6, "frequency_cm-1": 17, "speed_km_per_s": 2.4, "lifetime_ps": 17, "percent_of_heat": 6.7}, {"branch": 3, "at": "q = (0, 0, 1/7)", "equivalent_wavevectors": 2, "frequency_cm-1": 30, "speed_km_per_s": 4.3, "lifetime_ps": 14, "percent_of_heat": 6.1}, {"branch": 2, "at": "q = (1/7, 0, 0)", "equivalent_wavevectors": 6, "frequency_cm-1": 25, "speed_km_per_s": 3.3, "lifetime_ps": 7.4, "percent_of_heat": 5.5}, {"branch": 2, "at": "q = (0, 1/7, 1/7)", "equivalent_wavevectors": 6, "frequency_cm-1": 30, "speed_km_per_s": 3.5, "lifetime_ps": 7.3, "percent_of_heat": 5.1}, {"branch": 2, "at": "q = (1/7, 0, 1/7)", "equivalent_wavevectors": 6, "frequency_cm-1": 27, "speed_km_per_s": 3.0, "lifetime_ps": 6.7, "percent_of_heat": 3.6}, {"branch": 1, "at": "q = (1/7, 0, 1/7)", "equivalent_wavevectors": 6, "frequency_cm-1": 25, "speed_km_per_s": 2.3, "lifetime_ps": 11, "percent_of_heat": 3.2}, {"branch": 3, "at": "q = (1/7, 0, 1/7)", "equivalent_wavevectors": 6, "frequency_cm-1": 50, "speed_km_per_s": 4.6, "lifetime_ps": 2.5, "percent_of_heat": 3.1}], "heat_capacity_weighted_anharmonic_linewidth_percent_of_frequency": 6.1, "cubic_forces_at_classical_thermal_displacements_percent_of_harmonic": 21, "four_phonon_percent_of_heat_carrying_phonons_scattering": 21, "tunnelling_percent_of_conductivity": 48}, "ground_state": {"method": "r²SCAN", "program": "dft", "energy_above_hull_meV_per_atom": 1, "magnetic_order": "none"}, "notes_on_the_results": {"notes": ["The conductivity would be 16% higher without four-phonon scattering, and unchanged in the relaxation-time approximation.", "Our own correction for the longest sound waves, which phono3py's mesh samples poorly, gives 10% of the conductivity.", "The grains' walls are taken to scatter every phonon. The conductivity in grains includes 0.51 W/(m K) of tunnelling, which was calculated again with the walls' scattering added to the modes' widths. The values by axis within one grain include tunnelling.", "Tunnelling isn't calculated again for the mean values without four-phonon scattering and with one isotope of each element, but is held at 0.51 W/(m K).", "By the fitted force constants, the lowest optical mode at Γ is 64 cm⁻¹, moving the atoms mostly perpendicular to c, with 46% of its kinetic energy on Ba (26% on Ba3 and 15% on Ba1), 27% on Ge (17% on Ge2), 16% on N (15% on N2) and 12% on O; and the lowest mode of the waves that double the cell, at A, is 47 cm⁻¹, moving the atoms mostly perpendicular to c, with 52% of its kinetic energy on Ge (27% on Ge1 and 26% on Ge2), 20% on Ba, 14% on N (12% on N2) and 13% on O. A mode can be low because its atoms are heavy, so these shares needn't show which atom is held most loosely.", "At 600 K its phonons are strongly damped. Heat then also shifts their frequencies, which is left out, and can change the value by a third or more.", "A separate calculation of its harmonic spectrum, by frozen waves, found no imaginary mode at its own wavevectors."]}, "run_times": {"this_property": ["Drawing of randomly displaced supercells: 3 s on 4 vCPUs (AMD EPYC).", "r²SCAN single point, 94 runs: from 4 s (88 atoms, 2 k-points) to 81 s (110 atoms, 2×2×2 k-mesh) on 16 vCPUs, summing to 21 min.", "r²SCAN single point, 2 runs (66 atoms, 2 k-points): 15 to 16 s each on 4 vCPUs (AMD EPYC).", "r²SCAN DFPT permittivity and Born charges with their ground state (22 atoms, 36 k-points, further k-points of its own for the field's response): 17 s on 16 vCPUs (AMD EPYC).", "phono3py and FourPhonon, phonon Boltzmann transport with three-phonon scattering and randomly sampled four-phonon processes, after a fit of force constants to given forces (22 atoms, 343 three-phonon q-points): 7.2 min on 16 vCPUs (AMD EPYC).", "Together these used 7.8 vCPU-hours."]}}